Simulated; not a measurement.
{"formula": "CaAgGe2", "space_group": "P2_1/m", "property": "relaxed structure and formation energy", "method": {"name": "r²SCAN", "program": "dft", "known_error": "On alloys and other crystals with few anions or none in our tests, it missed measured formation enthalpies by 0.05 eV per atom and volumes by 1.5% on average. Its competing phases and elements may have used any of our builds. Put on one zero, their energies agreed within 0.13 meV per atom in nine of ten, but about one magnetic run in fifty ended in another state."}, "notes": ["A learned potential took the relaxation's first steps, and DFT finished it. No distortion of lower symmetry was looked for, except any that an order of spins or orbitals brings, so the crystal may be unstable against one.", "The hull is built from a list of measured and predicted phases of these elements, in the same method. Most of those were relaxed by a learned potential and then loosely by DFT, which in a few left the potential's cell as it was.", "In our tests the cohesive energies of 22 transition metals missed by 0.4 eV per atom on average, and a compound carries its elements' errors in proportion.", "The states at the Fermi level are averaged over about 0.1 eV.", "A label such as Ge1 counts that element's sites, in the structure's order.", "The formation energy is relative to fcc Ca, fcc Ag and diamond Ge."], "structure": {"cell": {"a": 4.407, "b": 4.25, "c": 9.294, "beta": 102.61}, "sites": [["Ca", "2e", 0.1289, 0.25, 0.2137], ["Ag", "2e", 0.7582, 0.25, 0.5012], ["Ge", "2e", 0.3351, 0.25, 0.669], ["Ge", "2e", 0.3666, 0.25, 0.935]], "relaxed_in": "r²SCAN", "before_relaxation": {"source": "a calculated one from the Alexandria database", "space_group": "P2_1/m", "cell": {"a": 4.427, "b": 4.358, "c": 9.305, "beta": 103.04}, "sites": [["Ca", "2e", 0.1254, 0.25, 0.2158], ["Ag", "2e", 0.7584, 0.25, 0.4995], ["Ge", "2e", 0.338, 0.25, 0.6682], ["Ge", "2e", 0.3733, 0.25, 0.9373]]}}, "values": {"formation_energy_eV_per_atom": -0.38, "energy_above_hull_meV_per_atom": 40, "cohesive_energy_eV_per_atom": 3.56, "band_gap_eV": 0.0, "states_at_fermi_level_per_eV_per_atom": 0.24, "unenhanced_sommerfeld_coefficient_mJ_per_K2_per_mol_of_atoms": 0.56, "density_g_per_cm3": 5.73, "volume_Å3_per_atom": 21.23, "magnetic_order": "none", "dimensions_of_bonding": 3, "is_polar": false, "nearest_neighbours_Å": {"Ge–Ge": 2.45, "Ag–Ge": 2.63, "Ca–Ge": 3.0}, "neighbours": {"Ca": "9 Ge at 3.00 to 3.57 Å and 4 Ag (2 at 3.35, 1 at 3.40 and 1 at 3.42 Å) [1 more Ge at 3.77 Å]", "Ag": "4 Ge (2 at 2.63 and 2 at 2.68 Å), 4 Ag (2 at 3.01 and 2 at 3.11 Å) and 4 Ca (2 at 3.35, 1 at 3.40 and 1 at 3.42 Å)", "Ge1": "1 Ge at 2.45 Å, 4 Ag (2 at 2.63 and 2 at 2.68 Å) and 4 Ca (2 at 3.19 and 2 at 3.29 Å)", "Ge2": "3 Ge (1 at 2.45 and 2 at 2.60 Å) and 5 Ca (1 at 3.00, 2 at 3.14 and 2 at 3.57 Å) [1 more Ca at 3.77 Å]"}, "lowest_mixture_of_other_formulas": [{"formula": "CaGe2", "space_group": "R-3m", "share_of_atoms": 0.75, "formation_energy_eV_per_atom": -0.56, "structure_is_from": "the Materials Project"}, {"formula": "Ag", "share_of_atoms": 0.25}], "energy_above_that_mixture_meV_per_atom": 40}, "notes_on_the_results": {"notes": ["Another structure of this formula, one from Alexandria in space group Pnma, lies 6 meV per atom below the crystal. That structure has a formation energy of −0.386 eV per atom and 21.3 Å³ per atom, and is listed with 16 atoms in its primitive cell. On its own mesh of k-points, that structure's gap is zero in r²SCAN.", "No moments survive from a start with parallel spins."]}, "run_times": {"relaxation_and_ground_state": ["The learned potential PET-MAD, first guess at the structure, which DFT may not use (8 atoms): 13 s on 4 vCPUs (Intel Xeon).", "r²SCAN single point, 3 runs (8 atoms): from 17 s (196 k-points, light settings) to 30 s (196 k-points, spin-polarised, light settings) on 4 vCPUs (Intel Xeon), summing to 67 s.", "r²SCAN single point (8 atoms, 528 k-points): 15 s on 16 vCPUs (Intel Xeon).", "r²SCAN relaxation (8 atoms, 252 k-points, 5 steps): 19 s on 16 vCPUs (Intel Xeon).", "r²SCAN single point with band energies (8 atoms, 270 k-points, bands at 378 k-points): 14 s on 16 vCPUs (Intel Xeon).", "Together these used 18 vCPU-minutes."]}}